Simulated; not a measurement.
{"formula": "MoSeS", "space_group": "R3m", "property": "refractive index and optical absorption", "method": {"name": "r²SCAN+rVV10 by independent particles, moved to HSE06's gap, without excitons, local fields, phonons or spin–orbit coupling", "program": "dft", "known_error": "In our tests on 54 crystals with direct gaps over 1.2 eV, it missed the refractive index measured below the gap by 3% on average, while Abbe numbers were about a quarter too high, and absorption near the edge was often only half the measured."}, "notes": ["Local fields would lower the index and the absorption most for light polarised perpendicular to its layers. In our tests on four layered semiconductors, that index less the one within the layers was 0.2 to 0.6 too high, so a large birefringence may be half the real one, and a small one many times too small or of the wrong sign.", "The onsets share the error of HSE06's gap. In our tests on 150 semiconductors to which it gave 1 to 4 eV, HSE06 missed the measured gap by 0.3 eV on average, and was up to about 1 eV too narrow in ionic ones.", "Coordinates of k are in the reciprocal axes of the conventional cell."], "caution": "Some of these results are doubtful; see the notes after them.", "values": {"refractive_index_at_long_wavelengths": 3.55, "electronic_permittivity": 12.6, "refractive_index_at_589_nm": 4.44, "refractive_index_at_589_nm_by_polarisation": {"across c": 4.92, "along c": 3.35}, "birefringence_at_long_wavelengths": 0.768, "birefringence_at_589_nm": 1.571, "abbe_number": null, "onset_of_direct_absorption_at_1_per_μm_eV": 2.01, "onset_above_band_gap_eV": 0.64, "onset_of_direct_absorption_at_10_per_μm_eV": 2.03, "direct_absorption_at_589_nm_per_μm": 14, "efficiency_of_an_ideal_solar_cell_0.5_μm_thick_by_direct_absorption_percent": 13.9}, "structure": {"cell": {"a": 3.241, "c": 19.07}, "sites": [["Mo", "3a", 0, 0, 0], ["Se", "3a", 0, 0, 0.2447], ["S", "3a", 0, 0, 0.4131]], "relaxed_in": "r²SCAN+rVV10", "starting_structure": "a calculated one from the Open Quantum Materials Database"}, "ground_state": {"method": "r²SCAN+rVV10", "program": "dft", "energy_above_hull_meV_per_atom": 7, "magnetic_order": "none"}, "notes_on_the_results": {"notes": ["Every transition is moved up by 0.34 eV, which makes the least direct gap 2.01 eV, as in HSE06. The band gap in HSE06 is 1.37 eV, and without phonons nothing is absorbed between the two.", "The transition across r²SCAN+rVV10's least direct gap, at a point near k = (0.33, 0.33, 0), is allowed: its Kane energy 2|p|²/m is 2.35 eV, as a mean over polarisations (3.5 across c and 0.01 along c).", "Some polarisation reaches 1 per μm at 2.01 eV, and at 2.50 eV all of them do, a spread of 0.48 eV. By axis, it is first reached at 2.01 eV across c and 2.50 eV along c.", "Up to 9 eV, the mean ε₂, smoothed, has peaks of 21 at 3.2 eV, 14 at 4.6 eV and 15 at 5.5 eV.", "Light of 589 nm lies above the direct gap, so the index there is the real part of a complex one, which we haven't tested and which can change fast with the wavelength. The mean index rises by 0.4973 from 656 to 486 nm, for an Abbe number of 6.9, which doesn't count, since the crystal absorbs at or near those wavelengths.", "Sunlight (AM1.5G) offers 33.8 mA/cm² above the band gap of 1.37 eV, of which a film 500 nm thick on a mirror, with no reflection at its front, absorbs 14.3 by direct transitions. With only the radiative loss of a perfect absorber with that gap, a film's efficiency would be 13.9%. With so indirect a gap a real film also absorbs with a phonon's help, as silicon does, and could be far more efficient.", "The remaining notes are on the crystal's structure and ground state.", "At its size, the gap in r²SCAN+rVV10 is typically 20 to 40% too narrow, by our tests, and can be under half the real one."]}, "run_times": {"this_property": ["HSE06 single point with band energies (3 atoms, 432 k-points, bands at 3 k-points): 16 s on 16 vCPUs (AMD EPYC).", "r²SCAN+rVV10 single point with independent-particle optics, 2 runs (3 atoms, 338 k-points): 8 s (1 k-point for the optics, 11 empty bands) and 56 s (18 empty bands) on 4 vCPUs (AMD EPYC).", "Together these used 8.5 vCPU-minutes."]}}